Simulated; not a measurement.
{"step": "HCOOH* → CHOH* + O*", "covered_by": "acac*, 3 in the cell, or 1.8 a nm²", "abbreviations": {"acac": "acetylacetonate, C5H7O2"}, "face": "Ru(10-15)", "about": "Part of a network of reactions for the thermal atomic layer deposition of Ru on itself. The slab was cut from the crystal at rev-vdW-DF2's lattice (a = 2.711, c = 4.276 Å), and is 7.2 Å thick, with its lowest 50% of atoms held. It has narrow (0001) terraces, between steps of both close-packed sorts. In rev-vdW-DF2's tests of this slab with Cl, CO and an adatom, a finer k-mesh than the energies' moved an energy of adsorption by up to 0.01 eV (0.6%), a wider cell (where the site was the same) by 0.01 eV (0.6%), and more held layers by 0.13 eV (7.0%), where the percentages are of those energies' mean size.", "method": "Plane-wave PAW DFT in our DFT code. rev-vdW-DF2 made the structures and vibrations, from starts that learned potentials proposed, and r²SCAN+rVV10, optB88-vdW and RPBE are single points on those structures. optB88-vdW is close kin to rev-vdW-DF2, so their agreement shows little. RPBE has no dispersion, so it binds large fragments too weakly, to the slab and to each other. A star marks what is adsorbed. Energies are electronic, with no zero-point energy unless they say so. PET-MAD ran with D3 dispersion. The slab is Ru100, with its lowest 50 atoms held, in a cell of 1.69 nm² by 25 Å, with a dipole correction. Its k-mesh is 2×2 shifted for structures and 2×2 shifted for energies, which are extrapolated from a Gaussian smearing of 0.2 eV. Each energy had a search for lower electronic states. rev-vdW-DF2's also tested for a magnet, and the other methods have spin only where it found one. In a bond or a structure the slab's atoms are marked (s) and the layer's (l), and z is from the slab's highest atom under the layer alone. Atoms count as bonded within 1.22 times the sum of their covalent radii plus 0.1 Å, and hollows of different stacking aren't told apart. Wavenumbers are with the slab held still, so by the reduced mass the stretch of a bond to one of its atoms is too low, by up to about half where that atom is much the lighter. The layer is held still too, so the stretch of a heavy atom's bond to one of its light atoms can be several times too low. The layer's copies are spectators, and whatever the equation names is added to them. Every structure has that same count, which stay whole on the slab but are arranged anew, and its energy is taken against the layer alone, as its own search arranged it, which needn't be the lowest way. What is added can squeeze the spectators into the rest of a small cell, which can cost more than on a wide face at this coverage. Only a metal atom that is added, bare or in a complex, may bond to spectators, and not if one of its ligands is their like. Any other bond to one counts as another species, and so as another step. Whether such a layer would form, or last at a process's temperature, isn't tested here. Each reactant and product is at its lowest found, in a cell of its own with the whole layer.", "the_layer_alone_in_rev-vdW-DF2": {"copies_by_their_bonds": {"C to 1 Ru (×2); O to 1 Ru; O to 2 Ru": 1, "O to 2 Ru (×2)": 1, "C to 1 Ru (×2); O to 1 Ru (×2)": 1}}, "search": "The learned potential PET-MAD began 18 scans and 40 guesses with the bonds half made, tried tops in 64 further arrangements of the spectators, and refined the lowest. Another search began from a low pose of HCOOH* that DFT had relaxed, and DFT also tried pulling that apart. DFT tried only the lowest few paths, and a lower one may exist. Moves between sites, of the spectators too, are taken to be faster than the step.", "known_errors": ["Against 15 barriers of small molecules on Ru, Rh, Ir and NiAl, derived from measurements (three are those of functionals that match molecular beams, one of them RPBE), the mean absolute error was 0.41 eV (46% of the mean size) in rev-vdW-DF2, 0.50 (55%) in r²SCAN+rVV10, 0.35 (39%) in optB88-vdW and 0.16 (18%) in RPBE. On average rev-vdW-DF2 put the 7 from the gas 0.56 eV (77%) too low, the 5 splittings on the surface 0.29 eV (31%) too low and the 3 recombinations 0.28 eV (22%) too high. In rev-vdW-DF2, 29 differences between them of over 0.2 eV (0.87 on average) were 58% off, and 86% had the right sign. So rev-vdW-DF2 missed our pass mark (0.2 eV and 25%, with differences under 50% off and 85% right in sign). RPBE met it. Trends between faces are barely tested. No measured case had a halogen, a precursor or a large ligand, or was on Mo or a silicide.", "That check is of clean faces. Among spectators only two values were checked, water's binding among O on Ru and CO's barrier to burning among O on Rh (with 0.44 of a layer, against the measured 0.5), and the mean absolute error was 0.18 eV (20% of the mean size) in rev-vdW-DF2, 0.33 (37%) in r²SCAN+rVV10, 0.18 (21%) in optB88-vdW and 0.27 (30%) in RPBE. These are too few for a pass.", "A lower arrangement may exist. A fragment that is no step's reactant has seldom had such a start.", "Of 161 random states and tops on covered faces, a search twice as long from another seed found one lower by over 0.1 eV for 29 (18%), by 1.12 eV at most, and only a higher one for 25. It found one for 1 of the 2 that had none.", "In 14 random cases with no spin in the narrower cells, VASP's r²SCAN+rVV10 gave the saddles' heights over their two ends within 0.008 eV of this program's on average (1.0% of their mean size), and 0.04 eV at worst."], "outcome": "The top is a saddle that was converged on DFT's forces, with a negative curvature along its mode. DFT relaxations from its two sides gave the structures before and after it. Those could stop at 0.05 eV/Å, so either may be a shelf and no true minimum.", "top_above_the_reactants_eV": {"covered": {"rev-vdW-DF2": 0.81, "r²SCAN+rVV10": 0.85, "optB88-vdW": 0.81, "RPBE": 0.97, "range": "0.16 eV, 19% of their mean size (0.04 eV without RPBE)"}}, "top_above_the_free_molecule_eV": {"covered": {"rev-vdW-DF2": -0.75, "r²SCAN+rVV10": -1.01, "optB88-vdW": -0.66, "RPBE": 0.67, "range": "1.68 eV, 217% of their mean size (0.35 eV without RPBE)", "signs": "differ, but only by RPBE's"}, "clean": {"rev-vdW-DF2": -0.56, "r²SCAN+rVV10": -0.74, "optB88-vdW": -0.55, "RPBE": 0.35}}, "top_above_the_products_eV": {"covered": {"rev-vdW-DF2": 1.46, "r²SCAN+rVV10": 1.56, "optB88-vdW": 1.43, "RPBE": 1.88, "range": "0.45 eV, 28% of their mean size (0.13 eV without RPBE)"}, "clean": {"rev-vdW-DF2": 1.34, "r²SCAN+rVV10": 1.44, "optB88-vdW": 1.33, "RPBE": 1.44}}, "reaction_energy_eV": {"covered": {"rev-vdW-DF2": -0.65, "r²SCAN+rVV10": -0.71, "optB88-vdW": -0.62, "RPBE": -0.9, "range": "0.28 eV, 39% of their mean size (0.09 eV without RPBE)", "signs": "agree"}}, "rise_of_the_top_from_the_clean_face_eV": {"rev-vdW-DF2": -0.19, "r²SCAN+rVV10": -0.27, "optB88-vdW": -0.12, "RPBE": 0.32, "range": "0.59 eV, 262% of their mean size (0.15 eV without RPBE)", "signs": "differ, but only by RPBE's"}, "rates": {"about": "By transition-state theory, at kT/h over the highest in free energy of the top and the two sides, with no tunnelling, diffusion or count of equivalent paths. Where two fragments meet, a constant is per site, and is to be multiplied by both coverages. The adsorbate's atoms vibrate harmonically on a rigid slab, with imaginary modes and those under 50 cm⁻¹ raised to that, which understates the entropy of what is loosely bound. They leave out the layer's own vibrations and the entropy of its arrangements.", "°C": [200, 300, 400], "forward": {"rev-vdW-DF2_zero_point_change_to_the_top_eV": -0.03, "rev-vdW-DF2_prefactor_over_the_top_at_300_°C_per_s": "3.9e+12", "log10_rate_constant_per_s": {"rev-vdW-DF2": [4.3, 5.7, 6.8], "r²SCAN+rVV10": [3.8, 5.4, 6.5], "optB88-vdW": [4.3, 5.7, 6.8], "RPBE": [2.5, 4.3, 5.5], "range": [1.8, 1.4, 1.3], "range_without_RPBE": [0.5, 0.3, 0.3]}}, "backward": {"rev-vdW-DF2_zero_point_change_to_the_top_eV": 0.04, "rev-vdW-DF2_prefactor_over_the_top_at_300_°C_per_s": "2.4e+12", "log10_rate_constant_per_s": {"rev-vdW-DF2": [-3.5, -0.7, 1.2], "r²SCAN+rVV10": [-4.6, -1.7, 0.4], "optB88-vdW": [-3.2, -0.5, 1.4], "RPBE": [-8.0, -4.4, -2.0], "range": [4.8, 3.9, 3.4], "range_without_RPBE": [1.4, 1.2, 1.0]}}, "from_the_gas": {"about": "Of an ideal gas that is trapped at every collision, and then either leaves or takes this step, on 15 sites a nm². It assumes a free way to where the path begins, which may be a ready hole in the layer, so the real chance may be orders of magnitude lower.", "collisions_per_site_and_s_at_10_Pa": [12000.0, 11000.0, 10000.0], "log10_chance_per_collision_if_the_way_in_is_free": {"rev-vdW-DF2": [0.0, 0.0, -0.1], "r²SCAN+rVV10": [0.0, 0.0, 0.0], "optB88-vdW": [0.0, 0.0, -0.2], "RPBE": [-12.1, -10.8, -9.8], "range": [12.1, 10.8, 9.8], "range_without_RPBE": [0.0, 0.0, 0.2]}}}, "in_rev-vdW-DF2": {"apart": {"HCOOH*": "O to 1 Ru (×2); C to 1 Ru", "CHOH*": "C to 2 Ru", "O*": "O to 2 Ru"}, "along_the_path": {"before": {"eV_against_the_top_on_the_structures_mesh": -0.5, "parting_O1–C2_Å": 1.35, "bonded": "O to 2 Ru; C to 1 Ru"}, "top": {"eV_against_the_top_on_the_structures_mesh": 0.0, "parting_O1–C2_Å": 1.92, "bonded": "O to 2 Ru; C to 1 Ru"}, "after": {"eV_against_the_top_on_the_structures_mesh": -0.1, "parting_O1–C2_Å": 2.37, "bonded": "O to 2 Ru; C to 1 Ru"}}, "at_the_top": {"bonds_to_the_slab_Å": {"O1–Ru(s)": [1.91, 2.03], "C2–Ru(s)": [2.04]}, "own_bonds_Å": {"C2–H3": 1.1, "C2–O4": 1.3, "O4–H5": 1.01}, "bader_charge_e": -0.58, "bader_charges_e": {"O1": -0.81, "C2": 0.63, "H3": 0.12, "O4": -1.12, "H5": 0.61}, "work_function_eV": {"the_layer_alone": 4.04, "with_it": 4.42}, "wavenumbers_cm-1": "227i 113 160 262 281 356 467 545 766 948 1238 1296 1405 3010 3064", "to_the_nearest_spectators_Å": ["H5–O(l) 1.74", "H3–O(l) 2.40", "O1–H(l) 3.87"], "structure_Å": "O1 0.00 0.00 1.36; C2 -1.75 0.74 1.67; H3 -2.22 -0.25 1.76; O4 -1.82 1.43 2.78; H5 -1.73 2.42 2.59; Ru(s) -0.74 1.31 0.00; Ru(s) 0.60 -1.16 -0.03; O(l) -2.42 3.90 2.00; O(l) -4.36 -1.12 1.13; H(l) 2.94 2.51 1.54"}}, "notes": ["Some of the clean face's values are from a cell of another width."], "doubts": ["The barrier to getting through the layer from the gas has no estimate here, and may be what limits this step.", "Some of these results are doubtful; see the notes after them."], "notes_on_the_results": {"doubts": ["In rev-vdW-DF2 the minimum just after the top is shallow, and lies about 1.35 eV above the products' own states. The way on from there wasn't followed, so the barrier may be too low."]}, "run_times": ["a search for a fragment's layers with the learned potential PET-MAD (240 atoms): 7,437 s on 16 vCPUs (AMD EPYC).", "anneals by molecular dynamics, and relaxations with a learned potential, and not DFT (142 atoms): 126 s on one shared H100.", "relaxations with a learned potential, and not DFT (142 atoms): 3 s on one shared H100.", "rev-vdW-DF2 relaxation of a slab in our DFT code, 4 runs (142 atoms): 330 to 714 s each on 16 vCPUs (AMD EPYC).", "rev-vdW-DF2 single point on a slab in our DFT code, with a search for lower electronic states, 4 runs (142 to 147 atoms): 78 to 965 s each on 16 vCPUs (AMD EPYC, Intel Xeon).", "a search for a fragment's poses with the learned potential PET-MAD (105 atoms): 786 s on 16 vCPUs (AMD EPYC).", "a search for a step's saddles with the learned potential PET-MAD, 4 runs (105 to 147 atoms): 1,511 to 2,753 s each on 16 vCPUs (AMD EPYC, Intel Xeon).", "a search for a fragment's poses among spectators with the learned potential PET-MAD (147 atoms): 1,171 s on 16 vCPUs (AMD EPYC).", "rev-vdW-DF2 search for a saddle and its ends in our DFT code, with the learned potential PET-MAD choosing the steps, 4 runs (147 atoms): 947 to 7,206 s each on 16 vCPUs (AMD EPYC, Intel Xeon).", "r²SCAN+rVV10 single point on a slab in our DFT code, with a search for lower electronic states, 2 runs (142 to 147 atoms): 595 to 1,121 s each on 16 vCPUs (Intel Xeon).", "optB88-vdW single point on a slab in our DFT code, with a search for lower electronic states, 2 runs (142 to 147 atoms): 148 to 242 s each on 16 vCPUs (Intel Xeon).", "RPBE single point on a slab in our DFT code, with a search for lower electronic states, 2 runs (142 to 147 atoms): 64 to 77 s each on 16 vCPUs (AMD EPYC, Intel Xeon).", "rev-vdW-DF2 force constants of an adsorbate by finite differences in our DFT code (147 atoms): 1,254 s on 16 vCPUs (Intel Xeon)."]}